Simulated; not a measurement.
{"formula": "MgCdS2", "space_group": "P-4m2", "property": "dielectric response", "method": {"name": "r²SCAN perturbation theory, at 0 K", "program": "dft", "known_error": "In our tests against measurements, in r²SCAN, electronic permittivities of main-group and closed-shell compounds were typically 4% too high (65 crystals), and static ones under 20 were 4% off (85, mostly measured at room temperature)."}, "notes": ["The indices and the reflectance, at normal incidence, hold well below the gap and above the vibrations, and the polarisability is by Clausius and Mossotti's relation. A single permittivity is a mean over directions, and the single index and the reflectance follow from the mean electronic permittivity. The principal indices are listed lowest first, and the birefringence is their spread.", "Tensors have x along a and y in the plane of a and b, and a Born tensor is that of the atom at its site's listed position, with a row for each direction of the field.", "The listed frequencies are harmonic, at Γ and transverse, with each degenerate set given once. Stability away from Γ wasn't calculated.", "The static permittivity is for a cell that keeps its shape, so it leaves out any part from a piezoelectric strain.", "The remaining notes are on the crystal's structure and ground state.", "The gap in r²SCAN is typically 20 to 30% too narrow, by our tests."], "caution": "The crystal's structure or ground state is in some doubt; see the notes after the results.", "structure": {"cell": {"a": 4.086, "c": 5.744}, "sites": [["Mg", "1a", 0, 0, 0], ["Cd", "1c", 0.5, 0.5, 0.5], ["S", "2g", 0, 0.5, 0.2366]], "relaxed_in": "r²SCAN", "starting_structure": "a calculated one from the Alexandria database"}, "values": {"static_permittivity": 7.5, "electronic_permittivity": 4.52, "ionic_permittivity": 2.98, "refractive_index": 2.13, "principal_refractive_indices": [2.119, 2.128, 2.128], "birefringence": 0.009, "reflectance_below_the_gap": 0.13, "electronic_polarisability_Å3_per_formula_unit": 12.4, "static_permittivity_tensor": [[7.55, 0, 0], [0, 7.55, 0], [0, 0, 7.41]], "electronic_permittivity_tensor": [[4.53, 0, 0], [0, 4.53, 0], [0, 0, 4.49]], "born_charges_e": [{"site": "Mg", "mean": 1.93, "tensor": [[1.88, 0, 0], [0, 1.88, 0], [0, 0, 2.04]]}, {"site": "Cd", "mean": 2.1, "tensor": [[2.15, 0, 0], [0, 2.15, 0], [0, 0, 1.99]]}, {"site": "S", "mean": -2.01, "tensor": [[-2.13, 0, 0], [0, -1.9, 0], [0, 0, -2.02]]}], "infrared_active_frequencies_cm-1": [87, 202, 252, 324, 340], "permittivity_that_each_adds": [0.23, 0.37, 1.08, 0.61, 0.69], "other_optical_frequencies_cm-1": [288], "highest_polar_longitudinal_frequency_cm-1": 390}, "ground_state": {"method": "r²SCAN", "program": "dft", "energy_above_hull_meV_per_atom": 17, "magnetic_order": "none"}, "notes_on_the_results": {"notes": ["Of the 2.98 that the ions add to the mean permittivity, 1.08 comes from the vibration at 252 cm⁻¹ (kinetic energy 84% S and 14% Cd), 0.69 from that at 340 cm⁻¹ (54% Mg and 46% S) and 0.61 from that at 324 cm⁻¹ (74% Mg and 26% S). The lowest vibration that adds 0.1 or more is at 87 cm⁻¹ (38% S, 32% Mg and 30% Cd), and adds 0.23. The polar vibrations' mean frequency, weighted by what each adds and taken over inverse squares, is 208 cm⁻¹.", "The lowest optical vibration's kinetic energy is 38% S, 32% Mg and 30% Cd, and the highest one's 54% Mg and 46% S.", "The remaining notes are on the crystal's structure and ground state.", "Learned potentials relaxed some other structures of this formula and put them higher, and DFT didn't calculate them, so one may still be lower."]}, "run_times": {"this_property": ["r²SCAN DFPT Γ-point phonons, permittivity and Born charges with their ground state (4 atoms, 150 k-points, 600-point k-mesh for the field's response in a reduced basis): 65 s on 4 vCPUs (AMD EPYC)."]}}